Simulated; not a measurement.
{"formula": "Sr2CuPoO6", "space_group": "I4/m", "property": "refractive index and optical absorption", "method": {"name": "r²SCAN by independent particles, moved to HSE06's gap, without excitons, local fields, phonons or spin–orbit coupling", "program": "dft", "known_error": "We have no test on magnets, and in our tests on 54 other crystals with direct gaps over 1.2 eV, it missed the refractive index measured below the gap by 3% on average."}, "notes": ["The onsets share the error of HSE06's gap. In our tests on nine magnetic oxides of copper, HSE06's gap was always wider than the measured one, by 1.4 eV on average.", "The remaining notes are on the crystal's structure and ground state.", "Nearly all the compounds of Po from which the hull is built are copies of like elements' compounds, so a missing competing phase is likelier than usual.", "Without spin–orbit coupling, the gap in r²SCAN of a compound of Pb, Bi or Po can be far wider than the real one, as it is in PbTe and Bi₂Te₃.", "r²SCAN can choose the wrong magnetic order, or give one to a crystal that really has none."], "caution": "Some of these results are doubtful; see the notes after them.", "values": {"refractive_index_at_long_wavelengths": 2.92, "electronic_permittivity": 8.52, "refractive_index_at_589_nm": 2.05, "refractive_index_at_589_nm_by_polarisation": {"across c": 2.77, "along c": 1.2}, "birefringence_at_long_wavelengths": 0.998, "birefringence_at_589_nm": 1.576, "abbe_number": null, "onset_of_direct_absorption_at_1_per_μm_eV": 1.32, "onset_above_band_gap_eV": 0.19, "onset_of_direct_absorption_at_10_per_μm_eV": 1.37, "direct_absorption_at_589_nm_per_μm": 35, "efficiency_of_an_ideal_solar_cell_0.5_μm_thick_by_direct_absorption_percent": 27.1}, "structure": {"cell": {"a": 5.56, "c": 8.564}, "sites": [["Sr", "4d", 0, 0.5, 0.25], ["Cu", "2a", 0, 0, 0], ["Po", "2b", 0, 0, 0.5], ["O", "4e", 0, 0, 0.2614], ["O", "8h", 0.1861, 0.3, 0]], "relaxed_in": "r²SCAN", "starting_structure": "a guess, made by putting other elements into another crystal's structure, with its cell estimated from like compounds, by learned potentials and a fit to DFT's volumes"}, "ground_state": {"method": "r²SCAN", "program": "dft", "energy_above_hull_meV_per_atom": 36, "magnetic_order": "ferromagnetic"}, "notes_on_the_results": {"notes": ["Every transition is moved up by 0.95 eV, which makes the least direct gap 1.24 eV, as in HSE06. The band gap in HSE06 is 1.13 eV, and without a phonon or the flip of a spin nothing is absorbed between the two.", "The transition across r²SCAN's least direct gap, at Γ, is forbidden or nearly so: its Kane energy 2|p|²/m is under 0.01 eV. The first transition at that point whose mean Kane energy is 1 eV or more lies 1.46 eV higher.", "Some polarisation reaches 1 per μm at 1.31 eV, and at 1.48 eV all of them do, a spread of 0.17 eV. By axis, it is first reached at 1.48 eV across c and 1.31 eV along c.", "Up to 8 eV, the mean ε₂, smoothed by 0.1 eV, has peaks of 10 at 1.6 eV and 8.4 at 3.1 eV.", "Light of 589 nm lies above the direct gap, so the index there is the real part of a complex one, which we haven't tested and which can change fast with the wavelength. The mean index doesn't rise from 656 nm to 486, where it is 2.56 and 2.39, so it has no Abbe number.", "Sunlight (AM1.5G) offers 43.6 mA/cm² above the band gap of 1.13 eV, of which a film 500 nm thick on a mirror, with no reflection at its front, absorbs 35.6 by direct transitions. With only the radiative loss of a perfect absorber with that gap, a film's efficiency would be 27.1%. That is as uncertain as the absorption near the edge.", "The shift exceeds the gap that it corrects, so the strength of the absorption near the edge is uncertain. Where that absorption is strong, the index is uncertain too, even at long wavelengths. In a magnet one shift for all transitions is crude, and those within an ion's own shell, which colour many such crystals, are missing. If p, d or f levels of Po form a band edge, spin–orbit coupling mixes them, which can brighten a weak or forbidden transition, though not one that parity forbids, and can shrink the spread between polarisations.", "The remaining notes are on the crystal's structure and ground state.", "The gap depends on the magnetic order: on the k-points of the final runs in r²SCAN, an order with opposed spins at +4.2 meV per Cu has a gap of about 0.4 eV, where the given order has none.", "The Cu ions lie on a symmetry axis and, by a rough count from the net moment, may have their d level partly filled, and no run started from a Jahn–Teller distortion that alternates from ion to ion. So r²SCAN could have missed a gap that needs such a distortion, or an order of the orbitals or charges."]}, "run_times": {"this_property": ["HSE06 single point with band energies (10 atoms, 4×4×4 k-mesh, bands at 1 k-point, spin-polarised): 31 s on 16 vCPUs (Intel Xeon).", "r²SCAN single point with independent-particle optics, 2 runs (10 atoms, 1,024 k-points, spin-polarised): 68 s (1 k-point for the optics, 23 empty bands) and 7.5 min (40 empty bands, k·p interpolation between the k-points) on 16 vCPUs (Intel Xeon).", "Together these used 2.4 vCPU-hours."]}}